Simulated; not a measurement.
{"formula": "Sc4AlN3", "space_group": "P6_3/mmc", "property": "relaxed structure and formation energy", "method": {"name": "r²SCAN", "program": "dft", "known_error": "On compounds other than oxides and halides in our tests, it missed measured formation enthalpies by 0.06 eV per atom and volumes by 1.6% on average. Its competing phases and elements may have used one too. Put on one zero, their energies agreed within 0.13 meV per atom in nine of ten, but about one magnetic run in fifty ended in another state."}, "notes": ["A learned potential took the relaxation's first steps, and DFT finished it. No distortion of lower symmetry was looked for, except any that an order of spins or orbitals brings, so the crystal may be unstable against one.", "The hull is built from a list of measured and predicted phases of these elements, in the same method. Most of those were relaxed by a learned potential and then loosely by DFT, which in a few left the potential's cell as it was.", "In our tests the cohesive energies of 22 transition metals missed by 0.4 eV per atom on average, and a compound carries its elements' errors in proportion.", "The states at the Fermi level are averaged over about 0.1 eV.", "A label such as Sc1 counts that element's sites, in the structure's order.", "The formation energy is relative to hcp Sc (ferromagnetic in r²SCAN, unlike the real metal; the moments lower it by about 40 meV per atom), fcc Al and N₂ molecules.", "Our list of phases has no other structure of this formula, so none was compared."], "values": {"formation_energy_eV_per_atom": -1.731, "energy_above_hull_meV_per_atom": 38, "cohesive_energy_eV_per_atom": 5.99, "band_gap_eV": 0.0, "states_at_fermi_level_per_eV_per_atom": 0.25, "unenhanced_sommerfeld_coefficient_mJ_per_K2_per_mol_of_atoms": 0.6, "density_g_per_cm3": 3.76, "volume_Å3_per_atom": 13.75, "magnetic_order": "none", "dimensions_of_bonding": 3, "is_polar": false, "nearest_neighbours_Å": {"Sc–N": 2.17, "Sc–Al": 3.05}, "neighbours": {"Sc1": "3 N at 2.17 Å, 3 Al at 3.05 Å and 9 Sc (3 at 3.13 and 6 at 3.19 Å)", "Sc2": "6 N (3 at 2.24 and 3 at 2.30 Å) and 12 Sc (6 at 3.13 and 6 at 3.19 Å) [ScN₆ octahedron]", "Al": "6 Sc at 3.05 Å and 6 Al at 3.19 Å [anticuboctahedron]", "N1": "6 Sc at 2.24 Å", "N2": "6 Sc (3 at 2.17 and 3 at 2.30 Å)"}, "lowest_mixture_of_other_formulas": [{"formula": "ScN", "space_group": "Fm-3m", "share_of_atoms": 0.667, "formation_energy_eV_per_atom": -2.18, "structure_is_from": "the Materials Project"}, {"formula": "Sc3AlN", "space_group": "Pm-3m", "share_of_atoms": 0.208, "formation_energy_eV_per_atom": -1.197, "structure_is_by_analogy": true}, {"formula": "ScAl2", "space_group": "Fd-3m", "share_of_atoms": 0.125, "formation_energy_eV_per_atom": -0.53, "structure_is_from": "the Materials Project"}], "energy_above_that_mixture_meV_per_atom": 38}, "structure": {"cell": {"a": 3.194, "c": 24.895}, "sites": [["Sc", "4e", 0, 0, 0.1524], ["Sc", "4f", "1/3", "2/3", 0.0507], ["Al", "2c", "1/3", "2/3", 0.25], ["N", "2a", 0, 0, 0], ["N", "4f", "1/3", "2/3", 0.6063]], "relaxed_in": "r²SCAN", "before_relaxation": {"source": "a calculated one, made by putting other elements into a structure from the Materials Project or the Crystallography Open Database and relaxing it with the learned potential PET-OMat", "space_group": "P6_3/mmc", "cell": {"a": 3.21, "c": 25.003}, "sites": [["Sc", "4e", 0, 0, 0.1522], ["Sc", "4f", "1/3", "2/3", 0.0506], ["Al", "2c", "1/3", "2/3", 0.25], ["N", "2a", 0, 0, 0], ["N", "4f", "1/3", "2/3", 0.6064]]}}, "notes_on_the_results": {"notes": ["The relaxed crystal is itself among the listed phases, one from OQMD.", "No lower state came from starting with parallel spins."]}, "run_times": {"relaxation_and_ground_state": ["The learned potential PET-MAD, first guess at the structure, which DFT may not use (16 atoms): 13 s on 4 vCPUs (AMD EPYC).", "r²SCAN single point, 5 runs (16 atoms): from 10 s (49 k-points, spin-polarised) to 24 s (512 k-points) on 4 vCPUs (AMD EPYC), summing to 90 s.", "r²SCAN relaxation, 2 runs (16 atoms, 5 steps): 8 s (288 k-points) and 11 s (512 k-points) on 16 vCPUs (AMD EPYC).", "r²SCAN single point with band energies (16 atoms, 288 k-points, bands at 116 k-points): 12 s on 16 vCPUs (AMD EPYC).", "Together these used 15 vCPU-minutes."]}}